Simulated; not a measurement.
{"formula": "TiNiSn", "space_group": "F-43m", "property": "vacancy", "of": {"defect": "Sn vacancy", "charge": 0}, "method": {"name": "r²SCAN supercell, relaxed in a fixed cell", "program": "dft", "known_error": "In 25 pure metals the vacancy's energy was 0.3 eV from the measured one on average and up to 1.1 eV off, and five vacancies other than O's in compounds with a gap were 0.2 to 1.1 eV too low; no alloy or metallic compound was checked, and of magnetic compounds only two oxides, whose O vacancies were 0.3 and 0.9 eV too high."}, "notes": ["It is in a supercell of 60 atoms that repeats every 11.0 Å.", "In the compound the chemical potential of Sn is at most its element's, and wherever it is lower, the vacancy costs less by as much.", "Only the neutral defect was calculated, though in a crystal with a gap a charged one may cost less.", "The values leave out spin–orbit coupling.", "The remaining notes are on the crystal's structure and ground state.", "In an intermetallic compound, boride, carbide or silicide of a transition metal, the gap in r²SCAN can be too wide as well as too narrow."], "caution": "The crystal's structure or ground state is in some doubt; see the notes after the results.", "structure": {"cell": {"a": 5.905}, "sites": [["Ti", "4a", 0, 0, 0], ["Ni", "4c", 0.25, 0.25, 0.25], ["Sn", "4b", 0.5, 0.5, 0.5]], "relaxed_in": "r²SCAN", "starting_structure": "a calculated one from the Materials Project"}, "values": {"formation_energy_with_its_atom_put_in_its_element_eV": 5.06, "the_same_with_no_atom_moved_eV": 5.12, "element_as": "grey Sn (space group Fd-3m)", "change_of_net_moment_muB": 0.0}, "ground_state": {"method": "r²SCAN", "program": "dft", "energy_above_hull_meV_per_atom": 0, "magnetic_order": "none"}, "notes_on_the_results": {"notes": ["Relaxing moves the nearest atoms: 4 Ni by 0.02 Å inwards; 6 Ti by 0.03 Å inwards on average.", "Some of its spins oppose each other, with up to 0.4 μB on one atom. The crystal's gap in r²SCAN is 0.54 eV, and the vacancy leaves no level deep in it, and no free electrons or holes. Its filled levels lie up to about 0.1 eV above the valence band, so any electrons that it frees lie there or lower.", "A learned potential (PET-OMat) gave DFT its first guess, and found no other low minimum by pushing the atoms around this vacancy.", "The remaining notes are on the crystal's structure and ground state.", "Learned potentials relaxed some other structures of this formula and put them higher, and DFT didn't calculate them, so one may still be lower."]}, "run_times": {"this_property": ["The learned potential PET-OMat, relaxations of a supercell with a vacancy (59 atoms, 1 defect position): 32 s on 16 vCPUs (AMD EPYC).", "r²SCAN relaxation in a fixed cell, 4 runs (2×2×2 k-mesh): from 19 s (60 atoms, 4 steps) to 60 s (59 atoms, spin-polarised, 4 steps) on 16 vCPUs (AMD EPYC), summing to 2.3 min.", "r²SCAN single point, 6 runs (59 atoms, spin-polarised): from 36 s (2×2×2 k-mesh) to 96 s (45 k-points) on 16 vCPUs (AMD EPYC), summing to 5.4 min.", "r²SCAN single point, 2 runs (3 atoms): 6 s (160 k-points) and 11 s (900 k-points) on 4 vCPUs (AMD EPYC).", "Together these used 2.2 vCPU-hours.", "Its runs, timed or not, include those on the perfect crystal, but not any shared ones behind its element's energy."]}}